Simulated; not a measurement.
{"formula": "Ba4Ni3CoS8", "space_group": "Amm2", "property": "Bader charges", "method": {"name": "r²SCAN, with Bader's analysis of the density", "program": "our DFT code", "known_error": "In our tests on over 100 crystals, our DFT code's and VASP's mean charges of an element differed by 0.01 e in the median, and by about 0.3 e at most, in perchlorates, where our DFT code's match a calculation with all the electrons."}, "notes": ["Sites are numbered by element in the order of the structure's list, and are given only where an element's atoms differ by 0.05 e or more.", "A Bader charge is not an oxidation state: in a salt it's usually smaller, and in an alloy it also counts how the atoms share the space.", "Our own script averages the atoms' charges, and gives any maximum of the density on a bond between two like atoms of a non-metal or metalloid to those atoms.", "Electrons between the atoms, as in an electride, count as an atom's unless the density has a maximum there.", "The remaining notes are on the crystal's structure and ground state.", "Without a U, r²SCAN can turn an insulating sulfide or selenide with moments into a metal, as r²SCAN did GaV₄S₈ in our tests, though most such metals had no gap in HSE06 either.", "r²SCAN can give a metal moments that are too large, or that the real one lacks, and can choose the wrong order."], "caution": "The crystal's structure or ground state is in some doubt; see the notes after the results.", "values": {"mean_charges_e": {"Ba": 1.49, "Ni": 0.69, "Co": 0.84, "S": -1.11}, "charges_of_unlike_sites_e": {"S1": -1.28, "S2": -1.27, "S3": -0.93, "S4": -0.96, "S5": -0.94, "S6": -1.27}, "mean_basin_volumes_Å3": {"Ba": 25.8, "Ni": 11.4, "Co": 11.3, "S": 26.6}}, "structure": {"cell": {"a": 4.514, "b": 9.005, "c": 17.783}, "sites": [["Ba", "2a", 0, 0, 0], ["Ba", "2a", 0, 0, 0.4985], ["Ba", "4e", 0.5, 0.247, 0.1957], ["Ni", "2a", 0, 0, 0.3066], ["Ni", "4e", 0.5, 0.2508, 0.89], ["Co", "2a", 0, 0, 0.8038], ["S", "2a", 0, 0, 0.1769], ["S", "2a", 0, 0, 0.6762], ["S", "2b", 0.5, 0, 0.3479], ["S", "2b", 0.5, 0, 0.8489], ["S", "4d", 0, 0.2492, 0.8488], ["S", "4e", 0.5, 0.2497, 0.5195]], "relaxed_in": "r²SCAN", "starting_structure": "a calculated one from the Alexandria database"}, "ground_state": {"method": "r²SCAN", "program": "our DFT code", "energy_above_hull_meV_per_atom": 29, "magnetic_order": "antiferromagnetic"}, "notes_on_the_results": {"notes": ["The remaining notes are on the crystal's structure and ground state.", "In its magnetic order, a distortion strains the crystal by up to 0.3% and shifts atoms by up to 0.02 Å, which is averaged out in the structure that is given."]}, "run_times": {"this_property": ["Our DFT code, r²SCAN single point with Bader charges (32 atoms, 192 k-points, spin-polarised): 23 min on 16 vCPUs (AMD EPYC)."]}}